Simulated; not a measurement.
{"formula": "Ba4MnAs4", "space_group": "P4_2/nmc", "property": "magnetic ground state among collinear orders", "method": {"name": "r²SCAN+rVV10", "program": "dft", "known_error": "On metals of V to Ni other than oxides and halides in our tests, it told rightly whether a magnet has a net moment or is an antiferromagnet in 82 of 96, made strong magnets' net moments 14% too large on average, and gave moments to 13 of 22 that have no magnetic order. Its competing phases and elements may have used any of our builds. Put on one zero, their energies agreed within 0.13 meV per atom in nine of ten, but about one magnetic run in fifty ended in another state."}, "notes": ["The moments are spins alone, and a site's is that within a sphere whose radius is about 0.4 of its atom's shortest bond.", "The polarisation is averaged over about 0.1 eV.", "In our tests, without rVV10, r²SCAN made most magnetic metals' net moments too large, a few by over half. A weak moment can be several times too large, and even a large one may not be real."], "caution": "Some of these results are doubtful; see the notes after them.", "values": {"magnetic_order": "ferromagnetic", "kind_of_order_is_decided_in_this_method": true, "net_moment_μB_per_formula_unit": 3.0, "magnetisation_T": 0.12, "site_moments_μB": {"Mn": 3.47, "As": -0.12}, "spin_polarisation_at_fermi_level_percent": 98, "whole_band_gap_of_the_insulating_spin_eV": 1.04, "list_of_orders": [{"order": "parallel spins", "energy_meV_per_magnetic_atom": 0}, {"order": "spins opposed in half of the Mn–Mn pairs at 6.81 Å and 1/4 at 7.46 Å", "energy_meV_per_magnetic_atom": 21}, {"order": "spins opposed in all of the Mn–Mn pairs at 6.81 Å and half at 7.46 Å", "energy_meV_per_magnetic_atom": 48}, {"order": "spins opposed in none of the Mn–Mn pairs at 6.81 Å and half at 7.46 Å", "energy_meV_per_magnetic_atom": 61}]}, "structure": {"origin_choice": 2, "cell": {"a": 9.387, "c": 6.811}, "sites": [["Ba", "8g", 0.25, 0.0207, 0.5709], ["Mn", "2a", 0.75, 0.25, 0.75], ["As", "8g", 0.25, 0.529, 0.0598]], "relaxed_in": "r²SCAN+rVV10", "starting_structure": "a calculated one from the Alexandria database"}, "ground_state": {"method": "r²SCAN+rVV10", "program": "dft", "energy_above_hull_meV_per_atom": 106}, "notes_on_the_results": {"notes": ["By their coarse meshes of k-points, the list's energies can be several meV off.", "This is the lowest state found from five collinear starts. The list's distances and energies, per Mn, are from rougher runs with fewer k-points, on the structure relaxed from parallel spins. With the two compared states relaxed and with the full k-points, the best other state of short period (spins opposed in none of the pairs at 6.81 Å and half at 7.46 Å) lies 56 meV per Mn higher. An order that turns over less often, as with two layers up and two down, or unevenly, as with one spin in four, lies closer to parallel spins, at +20 meV per Mn with the full k-points, but isn't counted as the best other state. At least one more order whose period is longer than the shortest in its direction lies closer too, and isn't counted either. The list leaves out further states, from +140 up.", "It is a half-metal, with its gap in the minority spin."]}}